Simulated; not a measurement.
{"formula": "RbTlGeS3", "space_group": "C2/m", "property": "electric field gradients and quadrupole couplings", "method": {"name": "r²SCAN+rVV10", "program": "dft", "known_error": "In our tests on 74 crystals, 83 quadrupole couplings of various elements lay typically 10% from the measured ones, and within 25% four times in five, though small ones can be far off."}, "notes": ["The gradients are for atoms at rest. Vzz is the tensor's principal value of largest size. A coupling is the size of eQVzz/h, for the isotope's tabulated quadrupole moment Q (Stone, IAEA, INDC(NDS)-0833, 2021). A site's number counts its element's sites in the structure's order.", "Spin–orbit coupling is left out, which can move the gradients at and beside Tl. In our tests it moved some heavy elements' by next to nothing, and Bi's in Bi₂Se₃ by over half.", "We haven't compared a gradient at Tl with measurement, so the known error doesn't cover it.", "The remaining notes are on the crystal's structure and ground state.", "The gap in r²SCAN+rVV10 is typically 20 to 30% too narrow, by our tests."], "caution": "Some of these results are doubtful; see the notes after them.", "structure": {"cell": {"a": 12.91, "b": 6.743, "c": 9.463, "beta": 124.53}, "sites": [["Rb", "4i", 0.2035, 0, 0.8264], ["Tl", "4i", 0.4013, 0, 0.6124], ["Ge", "4i", 0.1169, 0, 0.1886], ["S", "4g", 0, 0.2481, 0], ["S", "4i", 0.1108, 0, 0.4125], ["S", "4i", 0.3055, 0, 0.2444]], "relaxed_in": "r²SCAN+rVV10", "starting_structure": "a calculated one, made by putting other elements into a structure from the Materials Project or the Crystallography Open Database and relaxing it with the learned potential PET-OMat"}, "values": {"sites": {"Rb": {"Vzz_1e21_V_per_m2": 3.09, "asymmetry": 0.18, "Vzz_axis": "at 55° to its shortest bond (to S)", "isotope": "87Rb", "quadrupole_coupling_size_MHz": 9.98, "highest_NQR_line_MHz": 5.02}, "Tl": {"Vzz_1e21_V_per_m2": -11.6, "asymmetry": 0.23}, "Ge": {"Vzz_1e21_V_per_m2": 7.22, "asymmetry": 0.91, "isotope": "73Ge", "quadrupole_coupling_size_MHz": 34.2, "highest_NQR_line_MHz": 5.3}, "S1": {"Vzz_1e21_V_per_m2": -14.0, "asymmetry": 0.63, "isotope": "33S", "quadrupole_coupling_size_MHz": 23.6, "highest_NQR_line_MHz": 12.5}, "S2": {"Vzz_1e21_V_per_m2": 14.3, "asymmetry": 0.13, "isotope": "33S", "quadrupole_coupling_size_MHz": 24.1, "highest_NQR_line_MHz": 12.1}, "S3": {"Vzz_1e21_V_per_m2": 15.3, "asymmetry": 0.22, "isotope": "33S", "quadrupole_coupling_size_MHz": 25.7, "highest_NQR_line_MHz": 12.9}}}, "ground_state": {"method": "r²SCAN+rVV10", "program": "dft", "energy_above_hull_meV_per_atom": 0, "magnetic_order": "none"}, "notes_on_the_results": {"notes": ["Where the asymmetry is near 1, Vzz's sign and axis say little."]}, "run_times": {"this_property": ["r²SCAN+rVV10 single point with electric field gradients (12 atoms, 120 k-points): 11 s on 16 vCPUs (Intel Xeon)."]}}